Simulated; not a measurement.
{"formula": "TiCoSb", "space_group": "F-43m", "property": "sound speeds, the Debye temperature, and rough estimates of the thermal conductivity", "method": {"name": "Christoffel's equation for sound, starting from the crystal as relaxed in r²SCAN+D3", "program": "dft", "run_in": "r²SCAN+D3", "by_quantity": ["Debye temperature, longitudinal speed of sound, transverse speed of sound: r²SCAN+D3, from the elastic constants"], "in_general": "The elastic constants, from strained cells in the ground state's own method, give the speeds and the Debye temperature. Cahill's model gives the conductivity of a glass, and Slack's formula a rough one for the crystal, with no scattering calculated and the anharmonicity guessed from Poisson's ratio. In our test on 51 measured crystals, with r²SCAN's elastic constants, Slack's was typically off by a factor of 2.6, either way. The ground state's own program gives the stresses. Our own scripts fit the elastic constants to them, and apply the published formulas."}, "structure": {"cell": {"a": 5.821}, "sites": [["Ti", "4a", 0, 0, 0], ["Co", "4c", 0.25, 0.25, 0.25], ["Sb", "4b", 0.5, 0.5, 0.5]], "relaxed_in": "r²SCAN+D3", "starting_structure": "a calculated one from the Materials Project"}, "values": {"longitudinal_sound_speed_of_a_polycrystal_in_km/s": 6.02, "shear_sound_speed_of_a_polycrystal_in_km/s": 3.39, "Debye_mean_of_the_sound_speeds_in_km/s": 3.76, "highest_sound_speed_in_any_direction_in_km/s": 6.26, "lowest_sound_speed_in_any_direction_in_km/s": 3.19, "acoustic_impedance_of_a_polycrystal_in_MRayl": 46.3, "Debye_temperature_from_the_elastic_constants_in_K": 441, "least_lattice_thermal_conductivity_at_300_K_by_Cahill's_model_in_W/(m_K)": 0.96, "lattice_thermal_conductivity_at_300_K_by_Slack's_formula_in_W/(m_K)": 33.4}, "notes_on_the_results": {"notes": ["Sound, from the elastic constants by the DFT code's r²SCAN+D3: in a polycrystal 6.02 km/s lengthwise and 3.39 in shear, from a bulk modulus of 161 GPa, a shear modulus of 88.4 GPa and a density of 7.70 g/cm³. Its acoustic impedance is 46.3 MRayl.", "The three waves' speeds in km/s are 6.26, 3.19 and 3.19 along a. Over all directions they range from 3.19 to 6.26.", "Debye temperature: 441 K, from a mean speed of 3.76 km/s, which is over the single crystal's directions and weights the slowest waves most.", "Cahill's model gives 0.96 W/(m K) at 300 K for the conductivity that its lattice would have as a glass, which is roughly the least that it could have.", "Slack's formula gives 33 W/(m K) at 300 K, for 3 atoms in the primitive cell and a Grüneisen parameter of 1.59, which is only guessed from Poisson's ratio, 0.27. No scattering of phonons was calculated."]}, "run_times": {"this_calculation": ["r²SCAN+D3 relaxation in a fixed cell for the elastic constants, 2 runs (3 atoms, 7×7×7 k-mesh, 3 steps): 7 to 8 s each on 4 vCPUs (Intel Xeon)."]}}